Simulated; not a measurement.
{"formula": "SrGa2Sb2O7", "space_group": "R32", "property": "surface energy and band edges", "of": {"face": "(0 1 -1 2)", "terminations": ["SrO, with GaO at 0.64 Å beneath it as cut", "GaO, with O at 0.46 Å beneath it as cut"]}, "method": {"name": "r²SCAN on a slab", "program": "dft"}, "notes": ["The cut breaks 6.5 Ga–O (1.80 to 1.85 Å) and 6.5 Sr–O (2.58 Å) bonds per nm², for the two new faces together.", "The slab's two sides differ, so its energy and stress are their means, and any pair of numbers is in the order of the terminations.", "The slab is bare and stoichiometric. A learned potential (PET-OMat) chose its cut and starting positions, from which r²SCAN relaxed it, with its middle held.", "The values leave out spin–orbit coupling.", "The remaining notes are on the crystal's structure and ground state.", "The gap in r²SCAN is typically 20 to 30% too narrow, by our tests."], "caution": "Some of these results are doubtful; see the notes after them.", "values": {"mean_surface_energy_J_per_m2": null, "ionisation_energy_eV": null, "electron_affinity_eV": null}, "structure": {"cell": {"a": 5.422, "c": 23.914}, "sites": [["Sr", "3a", 0, 0, 0], ["Ga", "6c", 0, 0, 0.4249], ["Sb", "6c", 0, 0, 0.2232], ["O", "3b", 0, 0, 0.5], ["O", "18f", 0.0102, 0.6267, 0.9343]], "relaxed_in": "r²SCAN", "starting_structure": "a calculated one, made by putting other elements into a structure from the Materials Project or the Crystallography Open Database and relaxing it with the learned potential PET-OMat", "slab": {"atoms": 36, "thickness_A": 13.1, "surface_cell": {"a": 5.42, "b": 8.56, "gamma": 90.0}}}, "ground_state": {"method": "r²SCAN", "program": "dft", "energy_above_hull_meV_per_atom": 32, "magnetic_order": "none"}, "notes_on_the_results": {"notes": ["More than 3.5 Å below the face, neighbouring atoms move 0.5 Å against each other as the slab relaxes, so it may no longer be a piece of this crystal. So its figures are unreliable, and none is given as a value."], "on_the_method": {"known_error": "None applies, since it gives no value."}}, "run_times": {"this_property": ["The learned potential PET-OMat, first guess at the structure, which DFT may not use (12 atoms): 10 s on 4 vCPUs (Intel Xeon).", "The learned potential PET-OMat, screening and relaxations of candidate slabs, 3 runs (at most 128 atoms): from 94 s (1 face) to 9.8 min (13 faces) on 16 vCPUs, summing to 13 min.", "r²SCAN relaxation in a fixed cell, 7 runs (6 k-points, cell with vacuum): from 20 s (60 atoms, 6 steps) to 41 s (72 atoms, 7 steps) on 16 vCPUs, summing to 3.5 min.", "r²SCAN relaxation in a fixed cell, 2 runs (6 k-points, cell with vacuum): 55 s (48 atoms, 6 steps) and 93 s (36 atoms, 9 steps) on 4 vCPUs.", "r²SCAN single point, 8 runs: from 12 s (12 atoms, 56 k-points) to 1.8 min (36 atoms, 12 k-points, cell with vacuum) on 4 vCPUs, summing to 5.2 min.", "r²SCAN single point, 9 runs (cell with vacuum): from 14 s (48 atoms, 6 k-points) to 42 s (72 atoms, 12 k-points) on 16 vCPUs (AMD EPYC), summing to 3.9 min.", "r²SCAN single point with band energies, 4 runs (cell with vacuum): from 64 s (60 atoms, 8 k-points, bands at 18 k-points) to 91 s (72 atoms, 12 k-points, bands at 18 k-points) on 16 vCPUs (AMD EPYC), summing to 4.9 min.", "r²SCAN single point with band energies, 2 runs (12 atoms, bands at 1 k-point): 7 s (36 k-points) and 8 s (32 k-points) on 4 vCPUs (AMD EPYC).", "HSE06 single point with band energies (12 atoms, 36 k-points, bands at 2 k-points): 23 s on 16 vCPUs (AMD EPYC).", "HSE06 single point, 4 runs (6 k-points, cell with vacuum): from 66 s (36 atoms) to 99 s (48 atoms) on 16 vCPUs (AMD EPYC), summing to 5.5 min.", "Together these used 8.9 vCPU-hours.", "These runs were for 5 cuts of its faces together."]}}